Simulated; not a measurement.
{"material": "amorphous SiO₂/largely crystalline HfO₂ with an oxide layer of 50% Nd and 50% Sc, at 3.6×10¹⁴ cations/cm²", "family": "thinner and thicker dipole layers between amorphous silica and largely crystalline hafnia", "design": {"dopant": "Sc", "codopant": "Nd", "share": 50, "cations": 4}, "added_cations_1e14_per_cm2": {"Nd": 1.81, "Sc": 1.81}, "method": "Learned potentials made this structure. NEP89 quenched the two films, and PET-MAD relaxed them, and then, with every mass set to 25 u, melted the middle of the stack at 5000 K, held it at 3200 K for 4.5 ps, cooled it to 1400 K in 9 ps and then to 100 K, and relaxed it. r²SCAN in our DFT code at 500 eV (PAW, Γ point, dipole correction) then relaxed it for up to 12 steps, towards 0.12 eV/Å. Atoms tagged 0 stayed where the potentials put them, and those tagged 2 moved as one body. The undoped stacks' and crystalline oxides' values were calculated beforehand in our DFT code, with the same PAW files. A threshold shift is the vacuum step of a blank, which is the same stack with a layer of HfO₂, less this stack's. The learned potential is poor for open 4f shells, so it melted La in place of Nd, and only the DFT relaxation tells the two apart. There Nd is trivalent, with its 4f electrons held in the core, so their levels are left out of the gap. The blank's layer has as many cations as this one. What HSE06 adds to the blank is taken from a blank with eight. No cell was tested for whether bonds still join the silica to the hafnia.", "check_against_measurements": "At this dose the method failed its check. With La, Al and Y, mean shifts from the blank were 0.165 V off, where predicting no shift gives 0.166, though the three came out in the measured order. From the stack with no layer, which wasn't the check's zero, they were 0.05 V off. The measured values were interpolated or scaled from other doses, and the other elements and quantities are unchecked at this one. No measured shift was compared for Nd. Measured with Sc alone, in other stacks: −0.05 V for a whole film of its oxide, with fixed charge taken out (Adachi et al., ECS Transactions 11(4), 157, 2007).", "limits": "There is no silicon channel, gate metal or fixed charge, and the layer was put at the interface by hand. The potentials have no explicit long-range electrostatics. PET-MAD's energies favour large dipoles more than r²SCAN's do, so it probably exaggerates differences between layers. The slab's free faces can set its gap. The melt's height is fixed by an assumed volume for each oxide, which the added thickness mostly repeats.", "note": "This is one small glass. Its step scatters from glass to glass by 0.6 to 1.2 V, depending on the layer, so only the mean of many is a prediction. A state's shares are as our DFT code divides it among the atoms, and another division would give other shares.", "caution": "Some of these results are doubtful; see the notes after them.", "zero_of_the_shifts": "The blank only adds HfO₂ to HfO₂, which should shift nothing, yet its vacuum step lies 0.21 ± 0.05 V from that of the stack with no layer, for an unknown cause. So the zero of these shifts is unsure by about that much, and those from the blank were mostly more negative than the measured ones.", "threshold_shift_of_all_cells_V": {"mean": -0.239, "standard_error": 0.07, "cells": 127, "mean_from_the_stack_with_no_layer": -0.028}, "r2SCAN": {"vacuum_step_hafnia_less_silica_eV": -0.981, "slab_gap_eV": 4.039, "highest_filled_state_shares": {"O": 0.93, "Si": 0.0, "Hf": 0.03, "Nd": 0.01, "Sc": 0.03}, "lowest_empty_state_shares": {"O": 0.25, "Si": 0.01, "Hf": 0.03, "Nd": 0.01, "Sc": 0.71}, "threshold_shift_V": -0.348, "largest_force_left_eV_per_angstrom": 0.108, "dopants": {"Nd": {"effective_coordination_number": 4.73, "oxygen_bond_angstrom": 2.39, "share_of_its_oxygens_on_Si": 0.56, "share_of_its_oxygens_on_Hf": 0.44}, "Sc": {"effective_coordination_number": 3.88, "oxygen_bond_angstrom": 2.034, "share_of_its_oxygens_on_Si": 0.33, "share_of_its_oxygens_on_Hf": 0.67}}, "Si_O_Si_bridges": 44, "oxygens_on_one_Si": 8, "O_O_bonds": 0}, "structure_from_the_learned_potentials": {"cell_angstrom": [10.5, 10.5, 28.0], "elements": "O Si O O Si O O O Si O O O Si Si O O Si O O Si Si Si O O O O O O O Si Si O O Si O Si Si O Si O O O O O O O Si O O Si O Si O Si O Si O O O Si O O O Si O O Si Si O O O O O O Hf O O Hf O Hf O Hf O O Hf O O O O O O Hf O O Hf Hf O O Hf O Hf O O O O O O Hf Hf Hf O Hf O Hf Hf O Hf O O O O Hf O O O Hf Hf O O Hf O O O Hf O O Hf O O O Hf O O O O O O O O Nd Nd O Sc Sc", "tags": "1110100111100111100000000110110111001101000010001111101001101001000010112221222212112121221121211111221121111122211211221122122112221211122212211111111111", "positions_angstrom": [[8.707, 8.974, 13.077], [8.274, 4.246, 16.134], [5.932, 6.099, 9.194], [5.727, 4.44, 7.394], [1.968, 8.328, 11.623], [9.86, 3.636, 5.994], [4.069, 10.345, 7.733], [7.522, 7.72, 10.381], [0.623, 1.735, 11.9], [6.829, 3.823, 9.734], [6.024, 7.603, 12.53], [3.89, 1.062, 5.391], [5.192, 7.603, 6.179], [6.058, 0.911, 10.954], [0.728, 5.141, 10.258], [3.178, 5.86, 9.316], [1.585, 6.237, 9.404], [2.062, 2.992, 5.743], [9.553, 6.292, 6.152], [6.739, 4.906, 8.552], [4.602, 10.347, 6.188], [10.162, 10.208, 6.62], [0.714, 2.523, 7.931], [4.682, 3.587, 5.306], [3.867, 2.398, 7.649], [3.766, 10.498, 14.373], [2.163, 1.274, 12.294], [0.279, 1.008, 5.823], [8.917, 2.282, 9.281], [8.486, 8.648, 9.462], [3.622, 2.554, 6.03], [1.569, 7.669, 10.186], [4.705, 1.14, 11.853], [6.114, 8.227, 11.054], [6.201, 0.14, 6.355], [4.479, 6.776, 9.022], [9.7, 9.715, 12.097], [0.622, 1.464, 10.319], [4.22, 1.172, 8.675], [3.096, 1.045, 9.818], [7.399, 4.626, 5.418], [4.439, 8.884, 5.481], [8.222, 4.952, 7.866], [5.248, 6.187, 5.384], [5.654, 1.248, 9.405], [1.017, 6.368, 7.86], [5.783, 4.693, 5.802], [9.318, 7.638, 8.488], [10.416, 5.744, 12.757], [10.422, 4.635, 11.601], [3.139, 9.475, 11.5], [3.283, 0.558, 11.334], [8.691, 5.748, 16.81], [8.778, 4.847, 6.319], [6.339, 9.847, 11.153], [7.301, 9.563, 6.858], [8.658, 9.953, 6.079], [4.168, 3.414, 13.586], [2.517, 7.309, 12.725], [10.303, 7.266, 7.244], [7.298, 1.872, 11.346], [10.142, 0.188, 8.174], [4.367, 7.405, 7.549], [8.023, 3.009, 10.417], [7.586, 9.566, 8.461], [0.325, 8.695, 6.59], [10.347, 1.604, 8.942], [0.586, 2.57, 6.315], [8.915, 4.095, 11.241], [6.732, 8.081, 6.456], [9.302, 9.583, 10.506], [4.768, 7.944, 10.143], [8.741, 9.474, 20.679], [5.242, 6.752, 20.878], [1.742, 8.226, 22.264], [4.891, 7.682, 17.584], [3.483, 1.83, 22.688], [10.488, 0.389, 21.158], [5.235, 4.222, 20.682], [10.488, 5.638, 21.165], [7.398, 3.458, 17.264], [5.244, 8.225, 22.269], [10.175, 8.427, 17.919], [0.636, 3.304, 12.226], [6.989, 0.388, 21.165], [2.038, 7.732, 17.688], [6.987, 1.827, 22.693], [3.245, 2.846, 18.706], [10.492, 9.521, 22.631], [1.739, 6.751, 20.876], [9.954, 0.808, 12.503], [6.92, 1.467, 16.912], [1.738, 1.502, 20.872], [1.802, 0.404, 17.089], [8.736, 2.974, 22.269], [1.567, 9.506, 18.5], [3.54, 10.236, 18.97], [6.652, 7.536, 15.368], [0.063, 1.741, 16.359], [3.516, 5.375, 18.953], [1.736, 2.973, 22.265], [6.995, 9.521, 22.641], [7.297, 4.758, 14.926], [0.5, 2.728, 17.934], [3.491, 7.082, 22.688], [5.315, 10.494, 16.952], [5.506, 2.177, 18.175], [5.241, 4.102, 18.598], [3.68, 1.331, 17.501], [3.401, 6.38, 17.063], [10.488, 1.827, 22.689], [3.489, 5.638, 21.163], [8.74, 6.752, 20.877], [3.125, 1.835, 14.223], [1.64, 4.114, 18.614], [8.738, 1.504, 20.876], [0.119, 6.598, 17.22], [7.317, 8.282, 18.185], [3.494, 9.524, 22.64], [10.493, 7.079, 22.692], [1.241, 1.919, 14.815], [8.786, 9.731, 18.542], [5.247, 9.472, 20.683], [5.239, 1.5, 20.879], [6.634, 5.538, 18.96], [8.742, 8.225, 22.266], [6.988, 5.637, 21.166], [0.206, 5.574, 19.0], [1.683, 5.214, 16.841], [3.488, 0.388, 21.162], [6.979, 4.27, 22.643], [1.745, 9.473, 20.678], [8.829, 0.572, 16.918], [5.236, 2.976, 22.268], [7.019, 0.2, 19.01], [10.498, 0.162, 19.104], [5.482, 9.333, 18.56], [8.73, 4.224, 20.685], [6.993, 7.078, 22.694], [1.736, 4.222, 20.682], [6.721, 6.63, 17.158], [10.481, 4.27, 22.639], [3.484, 4.273, 22.64], [3.265, 6.727, 15.129], [0.685, 9.079, 12.214], [3.817, 2.557, 15.979], [5.122, 5.124, 16.764], [0.11, 6.982, 15.217], [9.491, 3.315, 15.687], [4.608, 8.461, 14.226], [8.223, 6.914, 13.784], [6.413, 1.989, 15.161], [5.432, 3.683, 14.997], [1.507, 6.266, 14.104]]}, "structure_after_r2SCAN": {"cell_angstrom": [10.5, 10.5, 28.0], "elements": "O Si O O Si O O O Si O O O Si Si O O Si O O Si Si Si O O O O O O O Si Si O O Si O Si Si O Si O O O O O O O Si O O Si O Si O Si O Si O O O Si O O O Si O O Si Si O O O O O O Hf O O Hf O Hf O Hf O O Hf O O O O O O Hf O O Hf Hf O O Hf O Hf O O O O O O Hf Hf Hf O Hf O Hf Hf O Hf O O O O Hf O O O Hf Hf O O Hf O O O Hf O O Hf O O O Hf O O O O O O O O Nd Nd O Sc Sc", "tags": "1110100111100111100000000110110111001101000010001111101001101001000010112221222212112121221121211111221121111122211211221122122112221211122212211111111111", "positions_angstrom": [[8.636, 8.961, 13.101], [8.059, 4.31, 16.116], [5.938, 6.109, 9.176], [5.727, 4.44, 7.394], [1.934, 8.347, 11.598], [9.86, 3.636, 5.994], [4.069, 10.345, 7.733], [7.505, 7.705, 10.369], [0.584, 1.728, 11.913], [6.804, 3.81, 9.72], [6.011, 7.594, 12.548], [3.89, 1.062, 5.391], [5.192, 7.603, 6.179], [6.051, 0.893, 10.95], [0.725, 5.155, 10.283], [3.172, 5.867, 9.319], [1.579, 6.239, 9.408], [2.062, 2.992, 5.743], [9.553, 6.292, 6.152], [6.739, 4.906, 8.552], [4.602, 10.347, 6.188], [10.162, 10.208, 6.62], [0.714, 2.523, 7.931], [4.682, 3.587, 5.306], [3.867, 2.398, 7.649], [3.629, 10.417, 14.348], [2.132, 1.3, 12.307], [0.279, 1.008, 5.823], [8.9, 2.266, 9.251], [8.477, 8.638, 9.463], [3.622, 2.554, 6.03], [1.537, 7.682, 10.17], [4.701, 1.126, 11.846], [6.117, 8.217, 11.067], [6.201, 0.14, 6.355], [4.479, 6.776, 9.022], [9.656, 9.668, 12.126], [0.6, 1.463, 10.329], [4.22, 1.172, 8.675], [3.092, 1.102, 9.817], [7.399, 4.626, 5.418], [4.439, 8.884, 5.481], [8.222, 4.952, 7.866], [5.248, 6.187, 5.384], [5.656, 1.228, 9.398], [1.017, 6.368, 7.86], [5.783, 4.693, 5.802], [9.318, 7.638, 8.488], [10.322, 5.763, 12.755], [10.381, 4.641, 11.603], [3.05, 9.524, 11.437], [3.258, 0.608, 11.336], [8.408, 5.841, 16.795], [8.778, 4.847, 6.319], [6.345, 9.834, 11.149], [7.301, 9.563, 6.858], [8.658, 9.953, 6.079], [3.976, 3.331, 13.673], [2.533, 7.337, 12.697], [10.303, 7.266, 7.244], [7.294, 1.859, 11.326], [10.142, 0.188, 8.174], [4.367, 7.405, 7.549], [8.007, 2.994, 10.388], [7.586, 9.566, 8.461], [0.325, 8.695, 6.59], [10.347, 1.604, 8.942], [0.586, 2.57, 6.315], [8.9, 4.097, 11.181], [6.732, 8.081, 6.456], [9.302, 9.546, 10.523], [4.761, 7.925, 10.17], [8.436, 9.556, 20.792], [4.936, 6.834, 20.991], [1.437, 8.308, 22.377], [4.608, 7.751, 17.718], [3.178, 1.912, 22.801], [10.183, 0.471, 21.271], [4.929, 4.304, 20.794], [10.183, 5.72, 21.278], [7.187, 3.529, 17.239], [4.938, 8.307, 22.382], [9.882, 8.505, 18.009], [0.567, 3.299, 12.235], [6.684, 0.47, 21.278], [1.734, 7.821, 17.748], [6.682, 1.909, 22.806], [2.987, 2.99, 18.834], [10.186, 9.603, 22.744], [1.434, 6.833, 20.989], [9.937, 0.762, 12.498], [6.658, 1.548, 17.03], [1.433, 1.584, 20.985], [1.544, 0.471, 17.204], [8.43, 3.056, 22.382], [1.273, 9.59, 18.604], [3.24, 10.331, 19.107], [6.351, 7.539, 15.428], [-0.172, 1.797, 16.39], [3.197, 5.508, 19.054], [1.43, 3.056, 22.378], [6.689, 9.603, 22.754], [7.1, 4.763, 14.875], [0.314, 2.792, 17.956], [3.186, 7.164, 22.801], [5.009, 10.611, 17.125], [5.253, 2.331, 18.276], [4.895, 4.219, 18.719], [3.405, 1.434, 17.674], [3.116, 6.486, 17.139], [10.183, 1.909, 22.802], [3.184, 5.72, 21.276], [8.435, 6.834, 20.99], [2.954, 1.742, 14.329], [1.342, 4.224, 18.713], [8.433, 1.587, 20.989], [-0.152, 6.688, 17.295], [7.028, 8.38, 18.248], [3.188, 9.606, 22.752], [10.187, 7.161, 22.805], [1.03, 1.835, 14.852], [8.509, 9.82, 18.64], [4.941, 9.554, 20.796], [4.934, 1.583, 20.992], [6.348, 5.616, 19.053], [8.437, 8.307, 22.379], [6.683, 5.719, 21.279], [-0.114, 5.666, 19.074], [1.41, 5.308, 16.946], [3.183, 0.47, 21.275], [6.674, 4.352, 22.756], [1.44, 9.555, 20.791], [8.576, 0.664, 17.022], [4.93, 3.058, 22.38], [6.735, 0.281, 19.12], [10.211, 0.238, 19.217], [5.195, 9.414, 18.675], [8.425, 4.306, 20.798], [6.688, 7.16, 22.806], [1.431, 4.305, 20.795], [6.436, 6.706, 17.276], [10.176, 4.352, 22.752], [3.179, 4.355, 22.752], [2.972, 6.846, 15.196], [0.624, 8.976, 12.286], [3.566, 2.532, 16.073], [4.827, 5.197, 16.85], [-0.188, 7.062, 15.258], [9.329, 3.42, 15.716], [4.413, 8.354, 14.13], [8.056, 6.981, 13.972], [6.163, 1.972, 15.258], [5.213, 3.688, 15.076], [1.265, 6.495, 14.093]]}, "notes_on_the_results": {"known_limit": "Where our DFT code holds a lanthanide's 4f shell in the core, it uses pslibrary's PAW files with an added f projector. That projector was set by agreement with VASP, so a repeat in VASP isn't wholly independent. "}, "run_times": ["melt and quench of 2 cells with the learned potential PET-MAD, 64 runs (154 atoms): 2,997 to 4,966 s each on 4 vCPUs (AMD EPYC, Intel Xeon).", "r²SCAN relaxation in our DFT code, 128 runs (154 atoms): 98 to 805 s each on 16 vCPUs (AMD EPYC, Intel Xeon).", "HSE06 single point in our DFT code, 4 runs (154 atoms): 372 to 585 s each on 16 vCPUs (AMD EPYC)."]}